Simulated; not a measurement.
{"formula": "Ga8SbAs7", "space_group": "F-43m", "property": "point defect", "of": {"defect": "O on Sb's site"}, "method": {"name": "HSE06 supercell at one k-point, with the atoms relaxed from where r²SCAN left them after a search in PBEsol, and corrected for its size, with r²SCAN's changes of energy in a larger supercell of 128 atoms", "program": "VASP 6.6.1, with our DFT code for the band gap and the permittivities, and pydefect 0.10.1 for the correction", "known_error": "Twenty donors' levels were 0.13 eV from measured ones on average, but the eight deeper than 0.1 eV were 0.3 off and the worst 1.2; those tests had no larger supercell and no relaxation in the hybrid."}, "notes": ["Charges from +1 to −1 were calculated, in a supercell of 64 atoms whose images lie 11.5 Å apart. There, at one mean-value k-point, away from Γ, VASP relaxed eight defect structures with PBEsol, and then, with r²SCAN, the best at each charge that the defect held. A relaxation stops, often at its first step in the second functional, once it is predicted to gain under 4 meV more in the first or 8 meV in the second, and that gain is counted. One that runs out of steps may have up to 50 meV left. The size correction (after Kumagai and Oba) uses a static permittivity of 13.2, from our DFT code's perturbation theory with r²SCAN. That functional gives this crystal a direct gap of only 0.55 eV, so the permittivity is a rough one, from a coarse k-mesh that avoids the points of high symmetry.", "Only the nearest neighbours are listed, so longer bonds may be left out.", "The remaining notes are on the crystal's structure and ground state.", "With spin–orbit coupling a gap in r²SCAN is usually too narrow, so it needn't be nearer the real one than the gap without."], "caution": "Some of these results are doubtful; see the notes after them.", "values": {"host_band_gap_eV": 0.92, "stable_charges": [1, -1], "further_charges_may_be_stable": true, "transition_levels": [{"charges": "+1/-1", "above_valence_band_eV": 0.76, "below_conduction_band_eV": 0.16}]}, "structure": {"cell": {"a": 11.455}, "sites": [["Ga", "16e", 0.1295, 0.1295, 0.1295], ["Ga", "16e", 0.6247, 0.6247, 0.6247], ["Sb", "4a", 0, 0, 0], ["As", "4b", 0.5, 0.5, 0.5], ["As", "24g", 0.0001, 0.25, 0.25]], "relaxed_in": "r²SCAN", "starting_structure": "an ordered model of a disordered alloy, made by putting other elements into a structure from the Materials Project or the Crystallography Open Database and relaxing it with the learned potential PET-OMat"}, "ground_state": {"method": "r²SCAN", "program": "our DFT code", "energy_above_hull_meV_per_atom": 18, "magnetic_order": "none"}, "notes_on_the_results": {"notes": ["VASP then relaxed the perfect cell and three of the defect's structures in HSE06, on the same lattice. The perfect cell's atoms moved by up to 0.01 Å, which gained 0.00 eV, and the defect's structures were given the same moves beforehand. The valence-band top is the perfect cell's highest level, moved by r²SCAN's step from its k-point to the true top. The gap of 0.92 eV is HSE06's by our DFT code on r²SCAN's structure, plus the 0.01 eV by which relaxing widened it at the cell's k-point. These values leave out spin–orbit coupling, which narrows the ground state's gap by 0.14 eV.", "With r²SCAN, VASP also relaxed the states that are stable or nearly so in a larger supercell, of 128 atoms whose images lie 16.2 Å apart, and corrected them likewise. That changed their energies by +0.03 eV at +1, −0.01 eV at 0 and −0.23 eV at −1. HSE06 wasn't run in that cell, and its energies at those charges are given the same changes. A still larger cell might move a level by up to as much again, either way.", "As the Fermi level rises through the gap, the defect's charge goes from +1 to −1. (+1/−1) lies 0.76 eV above the valence-band top and 0.16 eV below the conduction-band bottom. It takes more than one electron at once, but there the charge 0 lies 0.06 eV higher, so near that a negative U isn't shown.", "Counting from the valence-band top, the study from r²SCAN's energies, in HSE06's gap of 0.91 eV on r²SCAN's structure, has (+1/−1) at 0.64 eV.", "At a charge of +1, it has 4 Ga at 2.17 to 2.22 Å, where Sb had 4 Ga at 2.56 Å. At a charge of −1, it has 3 Ga at 1.93 to 2.08 Å, where Sb had 4 Ga at 2.56 Å (of which 1 Ga is now 3.01 Å away), and lies 0.8 Å off the site, and one Ga atom has moved 1.1 Å towards the defect's site.", "The defect's own relaxation in HSE06 gained 0.01 eV at +1, 0.01 eV at 0 and 0.01 eV at −1.", "The following capture's numbers are only for information, and aren't settled, since one of its two states isn't counted as stable. At a charge of −1 the defect can capture a hole from the valence-band top, which frees 0.70 eV. The atoms then move, by 9.5 amu^½ Å in mass-weighted distance, and give 0.81 eV to phonons, which is more than that, so it gives off no light. By the forces that set off that motion, the phonons' mean energy is 14 meV, and so the Huang–Rhys factor is 57. The two states' parabolas cross 0.00 eV up, which is the classical barrier to capture without light. Any error in HSE06's gap passes into these energies. This capture is at the level (0/−1), 0.70 eV above the valence-band top and 0.22 eV below the conduction-band bottom. That isn't among the levels above, since the state at a charge of 0 misses being stable by 0.06 eV where it comes nearest. In that state, with one unpaired electron and 38% of the atoms' spin on three Ga, it has 4 Ga at 2.12 to 2.18 Å, where Sb had 4 Ga at 2.56 Å.", "At a charge of −1 the extra electrons spread widely from each of the search's usual starting structures that settled in PBEsol, whose conduction band lies too low. So three distorted starting structures were relaxed again at a k-point where that band lies 0.85 eV higher. The lowest structure that kept those electrons localised was relaxed in r²SCAN at the usual k-point, and kept them there too.", "The remaining notes are on the crystal's structure and ground state.", "Without spin–orbit coupling, a narrow gap in r²SCAN of a compound of Sb, Te, Hg or Tl can be too wide as well as too narrow."]}, "run_times": {"this_property": ["Our DFT code, r²SCAN single point (16 atoms, 3×3×3 k-mesh): 9 s on 4 vCPUs (Intel Xeon Platinum 8488C).", "Our DFT code, HSE06 single point (16 atoms, 4×4×4 k-mesh): 40 s on 16 vCPUs (AMD EPYC).", "Our DFT code, r²SCAN single point with band energies (16 atoms, 4×4×4 k-mesh, bands at 4 k-points): 15 s on 4 vCPUs (Intel Xeon 6975P-C).", "Our DFT code, r²SCAN DFPT permittivity and Born charges with their ground state (16 atoms, 3×3×3 k-mesh): 7.4 min on 4 vCPUs (Intel Xeon Platinum 8175M).", "Our DFT code, r²SCAN DFPT Γ-point phonons with their ground state (16 atoms, 3×3×3 k-mesh): 15 min on 16 vCPUs (AMD EPYC).", "pydefect, finite-size charge corrections, 13 runs: 2 to 3 s each on 4 vCPUs, summing to 30 s.", "Its runs, timed or not, include those on the perfect crystal, and the semilocal search for the defect's structures."]}}